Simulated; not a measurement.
{"series": "The ions of HfCpₙ(OH)2, in the gas", "what_changes": "the number of Cp ligands, n", "about": "These values are gathered from the members' own records, and the series may have further members that aren't given here. A pair of members is compared in the methods that have both. The methods disagree on it if two put it in opposite orders, each by more than any stated margin, and it's otherwise too close to tell if one is within that margin. Signs are counted likewise. A percentage is null where the mean size is within the margin. Agreement between methods doesn't show that they're right.", "quantities": [{"quantity": "the vertical ionisation energy, in eV", "methods_and_checks": ["Single points in PySCF, in a triple-zeta basis with diffuse functions (quadruple zeta for CCSD(T)), on ωB97X-D3(BJ) structures, with a shared spin–orbit shift and, unless the value is vertical, zero-point energy. A member may never have been made. The check that follows covers only the members that are marked as within it. On 24 measured vertical ionisation energies of transition metals' compounds (d⁰ and d¹⁰ halides and oxides, metallocenes and two carbonyls), ωB97M-V is off by a mean of 0.22 eV (2.3%), which passes the limit of 5% that was set beforehand, as do its trends."], "members": [{"member": "Hf(OH)2", "ωB97M-V": 7.08, "PBE0-D3(BJ)": 6.85, "r²SCAN-D4": 6.65, "B2GP-PLYP-D3(BJ)": 6.93, "CCSD(T)": 7.08}, {"member": "HfCp(OH)2", "ωB97M-V": 5.9, "PBE0-D3(BJ)": 5.96, "r²SCAN-D4": 6.05, "B2GP-PLYP-D3(BJ)": 5.9, "CCSD(T)": 5.94}, {"member": "HfCp2(OH)2", "ωB97M-V": 8.44, "PBE0-D3(BJ)": 8.12, "r²SCAN-D4": 7.92, "B2GP-PLYP-D3(BJ)": 8.27}], "agreement": {"margin": 0.05, "all methods": {"on_each_member's_sign": {"agree": 3, "disagree": 0}, "on_each_pair's_order": {"agree": 3, "disagree": 0}}, "PBE0-D3(BJ) against ωB97M-V": {"on_each_member's_sign": {"agree": 3, "disagree": 0}, "on_each_pair's_order": {"agree": 3, "disagree": 0}, "mean_difference": -0.163, "mean_absolute_difference_as_percent_of_the_mean_size": 2.8, "mean_absolute_difference_in_changes_between_members_as_percent_of_their_mean_size": 15.0}, "r²SCAN-D4 against ωB97M-V": {"on_each_member's_sign": {"agree": 3, "disagree": 0}, "on_each_pair's_order": {"agree": 3, "disagree": 0}, "mean_difference": -0.267, "mean_absolute_difference_as_percent_of_the_mean_size": 5.1, "mean_absolute_difference_in_changes_between_members_as_percent_of_their_mean_size": 26.4}, "B2GP-PLYP-D3(BJ) against ωB97M-V": {"on_each_member's_sign": {"agree": 3, "disagree": 0}, "on_each_pair's_order": {"agree": 3, "disagree": 0}, "mean_difference": -0.107, "mean_absolute_difference_as_percent_of_the_mean_size": 1.5, "mean_absolute_difference_in_changes_between_members_as_percent_of_their_mean_size": 6.7}, "CCSD(T) against ωB97M-V": {"on_each_member's_sign": {"agree": 2, "disagree": 0}, "on_each_pair's_order": {"agree": 1, "disagree": 0}, "mean_difference": 0.02, "mean_absolute_difference_as_percent_of_the_mean_size": 0.3, "mean_absolute_difference_in_changes_between_members_as_percent_of_their_mean_size": 3.4}}}, {"quantity": "the adiabatic ionisation energy, in eV", "methods_and_checks": ["Single points in PySCF, in a triple-zeta basis with diffuse functions (quadruple zeta for CCSD(T)), on ωB97X-D3(BJ) structures, with a shared spin–orbit shift and, unless the value is vertical, zero-point energy. A member may never have been made. Each ion has the lowest form that any start reached. Other isomers weren't searched for, and may lie lower. The check that follows covers only the members that are marked as within it. On 23 measured adiabatic ionisation energies of transition metals' compounds (small oxides, carbonyls, Cp compounds and three monofluorides), ωB97M-V is off by a mean of 0.22 eV (2.9%), which passes the limit of 5% that was set beforehand, as do its trends."], "members": [{"member": "Hf(OH)2", "ωB97M-V": 6.66, "PBE0-D3(BJ)": 6.37, "r²SCAN-D4": 6.1, "B2GP-PLYP-D3(BJ)": 6.55, "CCSD(T)": 6.73}, {"member": "HfCp(OH)2", "ωB97M-V": 5.81, "PBE0-D3(BJ)": 5.86, "r²SCAN-D4": 5.95, "B2GP-PLYP-D3(BJ)": 5.84, "CCSD(T)": 5.89}, {"member": "HfCp2(OH)2", "ωB97M-V": 7.78, "PBE0-D3(BJ)": 7.59, "r²SCAN-D4": 7.46, "B2GP-PLYP-D3(BJ)": 7.75}], "agreement": {"margin": 0.05, "all methods": {"on_each_member's_sign": {"agree": 3, "disagree": 0}, "on_each_pair's_order": {"agree": 3, "disagree": 0}}, "PBE0-D3(BJ) against ωB97M-V": {"on_each_member's_sign": {"agree": 3, "disagree": 0}, "on_each_pair's_order": {"agree": 3, "disagree": 0}, "mean_difference": -0.143, "mean_absolute_difference_as_percent_of_the_mean_size": 2.6, "mean_absolute_difference_in_changes_between_members_as_percent_of_their_mean_size": 17.3}, "r²SCAN-D4 against ωB97M-V": {"on_each_member's_sign": {"agree": 3, "disagree": 0}, "on_each_pair's_order": {"agree": 3, "disagree": 0}, "mean_difference": -0.247, "mean_absolute_difference_as_percent_of_the_mean_size": 5.0, "mean_absolute_difference_in_changes_between_members_as_percent_of_their_mean_size": 35.5}, "B2GP-PLYP-D3(BJ) against ωB97M-V": {"on_each_member's_sign": {"agree": 3, "disagree": 0}, "on_each_pair's_order": {"agree": 3, "disagree": 0}, "mean_difference": -0.0367, "mean_absolute_difference_as_percent_of_the_mean_size": 0.8, "mean_absolute_difference_in_changes_between_members_as_percent_of_their_mean_size": 7.1}, "CCSD(T) against ωB97M-V": {"on_each_member's_sign": {"agree": 2, "disagree": 0}, "on_each_pair's_order": {"agree": 1, "disagree": 0}, "mean_difference": 0.075, "mean_absolute_difference_as_percent_of_the_mean_size": 1.2, "mean_absolute_difference_in_changes_between_members_as_percent_of_their_mean_size": 1.2}}}, {"quantity": "the adiabatic electron affinity, in eV", "methods_and_checks": ["Single points in PySCF, in a triple-zeta basis with diffuse functions (quadruple zeta for CCSD(T)), on ωB97X-D3(BJ) structures, with a shared spin–orbit shift and, unless the value is vertical, zero-point energy. A member may never have been made. Each ion has the lowest form that any start reached. Other isomers weren't searched for, and may lie lower. The check that follows covers only the members that are marked as within it. On 36 measured adiabatic electron affinities of transition metals' compounds (mostly oxides and carbonyls, with only two halides), ωB97M-V is off by a mean of 0.20 eV (9.8%), which passes the limit of 12% that was set beforehand, as do its trends."], "members": [{"member": "Hf(OH)2", "ωB97M-V": 0.1, "PBE0-D3(BJ)": 0.25, "r²SCAN-D4": 0.48, "B2GP-PLYP-D3(BJ)": 0.15, "CCSD(T)": 0.15}, {"member": "HfCp(OH)2", "ωB97M-V": 0.06, "PBE0-D3(BJ)": 0.08, "r²SCAN-D4": 0.06, "B2GP-PLYP-D3(BJ)": 0.17, "CCSD(T)": 0.25}, {"member": "HfCp2(OH)2", "note": "In ωB97M-V the anion lies above the neutral and a free electron, so it's at best metastable. HfCp2(OH)2⁻ holds its electron so weakly that more diffuse functions might bind it markedly more.", "ωB97M-V": -0.52, "PBE0-D3(BJ)": -0.42, "r²SCAN-D4": -0.37, "B2GP-PLYP-D3(BJ)": -0.51}], "agreement": {"margin": 0.05, "all methods": {"on_each_member's_sign": {"agree": 3, "disagree": 0}, "on_each_pair's_order": {"agree": 2, "disagree": 1}}, "PBE0-D3(BJ) against ωB97M-V": {"on_each_member's_sign": {"agree": 3, "disagree": 0}, "on_each_pair's_order": {"agree": 2, "disagree": 0, "too_close_to_tell": 1}, "mean_difference": 0.09, "mean_absolute_difference_as_percent_of_the_mean_size": 39.7, "mean_absolute_difference_in_changes_between_members_as_percent_of_their_mean_size": 21.0}, "r²SCAN-D4 against ωB97M-V": {"on_each_member's_sign": {"agree": 3, "disagree": 0}, "on_each_pair's_order": {"agree": 2, "disagree": 0, "too_close_to_tell": 1}, "mean_difference": 0.177, "mean_absolute_difference_as_percent_of_the_mean_size": 77.9, "mean_absolute_difference_in_changes_between_members_as_percent_of_their_mean_size": 61.3}, "B2GP-PLYP-D3(BJ) against ωB97M-V": {"on_each_member's_sign": {"agree": 3, "disagree": 0}, "on_each_pair's_order": {"agree": 2, "disagree": 0, "too_close_to_tell": 1}, "mean_difference": 0.0567, "mean_absolute_difference_as_percent_of_the_mean_size": 25.0, "mean_absolute_difference_in_changes_between_members_as_percent_of_their_mean_size": 16.1}, "CCSD(T) against ωB97M-V": {"on_each_member's_sign": {"agree": 2, "disagree": 0}, "on_each_pair's_order": {"agree": 0, "disagree": 0, "too_close_to_tell": 1}, "mean_difference": 0.12, "mean_absolute_difference_as_percent_of_the_mean_size": 150.0, "mean_absolute_difference_in_changes_between_members_as_percent_of_their_mean_size": null}}}, {"quantity": "the peak of the total cross section for ionisation by electrons, in Å²", "methods_and_checks": ["The binary-encounter-Bethe (BEB) model, on PySCF's Hartree–Fock orbitals with its threshold moved to DFT's ionisation energy, or on G₀W₀'s levels from ωB97X-D3(BJ). Both have core potentials beyond Ne. On 1 measured peak cross section of a transition metal's compound, BEB on Hartree–Fock's levels is off by 0.30 Å² (2.0%), but that is too few to judge."], "members": [{"member": "Hf(OH)2", "BEB on Hartree–Fock's levels": 8.57, "BEB on G₀W₀'s levels": 9.87}, {"member": "HfCp(OH)2", "BEB on Hartree–Fock's levels": 18.8, "BEB on G₀W₀'s levels": 21.7}, {"member": "HfCp2(OH)2", "BEB on Hartree–Fock's levels": 28.3, "BEB on G₀W₀'s levels": 32.8}], "agreement": {"BEB on G₀W₀'s levels against BEB on Hartree–Fock's levels": {"on_each_member's_sign": {"agree": 3, "disagree": 0}, "on_each_pair's_order": {"agree": 3, "disagree": 0}, "mean_difference": 2.9, "mean_absolute_difference_as_percent_of_the_mean_size": 15.6, "mean_absolute_difference_in_changes_between_members_as_percent_of_their_mean_size": 16.2}}}, {"quantity": "the mean static electronic polarisability, in Å³", "methods_and_checks": ["ωB97M-V without its VV10 term, in PySCF, with all electrons in x2c-TZVPPall and diffuse functions. The polarisability is the electronic part alone, from the dipole in small static fields. The check that follows covers only the members that are marked as within it. On 16 measured polarisabilities (of hydrides, halides, three metallocenes and OsO4), ωB97M-V is off by a mean of 0.31 Å³ (3.6%), which passes the limit of 6% that was set beforehand, as do its trends."], "members": [{"member": "Hf(OH)2", "ωB97M-V": 11.9}, {"member": "HfCp(OH)2", "ωB97M-V": 15.6}, {"member": "HfCp2(OH)2", "ωB97M-V": 21.6}]}]}